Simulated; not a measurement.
{"formula": "Ba(O2)2", "space_group": "P2_1/c", "property": "refractive index and optical absorption", "method": {"name": "r²SCAN by independent particles, moved to HSE06's gap, without excitons, local fields, phonons or spin–orbit coupling", "program": "dft", "known_error": "We have no test on magnets, and in our tests on 54 other crystals with direct gaps over 1.2 eV, it missed the refractive index measured below the gap by 3% on average."}, "notes": ["The onsets share the error of HSE06's gap. We have no test on such magnets, and in our tests on 44 magnetic insulators of 3d metals HSE06 missed the measured gap by 0.7 eV on average.", "Coordinates of k are in the reciprocal axes of the conventional cell.", "The remaining notes are on the crystal's structure and ground state.", "Where the moments lie on non-metals, the gap in r²SCAN can be far narrower than a hybrid functional's.", "r²SCAN can choose the wrong magnetic order, or give one to a crystal that really has none."], "caution": "Some of these results are doubtful; see the notes after them.", "structure": {"cell": {"a": 4.229, "b": 10.236, "c": 8.099, "beta": 104.63}, "sites": [["Ba", "4e", 0.1848, 0.1618, 0.3193], ["O", "4e", 0.1315, 0.0728, 0.7303], ["O", "4e", 0.2267, 0.7081, 0.5076], ["O", "4e", 0.2945, 0.0129, 0.6326], ["O", "4e", 0.4209, 0.7122, 0.4024]], "relaxed_in": "r²SCAN", "starting_structure": "a calculated one from the Alexandria database"}, "values": {"refractive_index_at_long_wavelengths": 1.73, "electronic_permittivity": 2.99, "refractive_index_at_589_nm": 1.92, "refractive_index_at_589_nm_by_polarisation": {"at 43° from a": 1.76, "along b": 1.91, "at 28° from c": 2.09}, "birefringence_at_long_wavelengths": 0.255, "birefringence_at_589_nm": 0.329, "abbe_number": null, "onset_of_direct_absorption_at_1_per_μm_eV": 2.35, "onset_above_band_gap_eV": 0.05, "onset_of_direct_absorption_at_10_per_μm_eV": 2.56, "direct_absorption_at_589_nm_per_μm": 0, "efficiency_of_an_ideal_solar_cell_0.5_μm_thick_by_direct_absorption_percent": 14.9}, "ground_state": {"method": "r²SCAN", "program": "dft", "energy_above_hull_meV_per_atom": 57, "magnetic_order": "ferromagnetic", "kind_of_order_is_decided_in_this_method": false}, "notes_on_the_results": {"notes": ["Every transition is moved up by 1.65 eV, which makes the least direct gap 2.34 eV, as in HSE06. The band gap in HSE06 is 2.30 eV, and without phonons nothing is absorbed between the two.", "The transition across r²SCAN's least direct gap, at a point near k = (0.41, 0, −0.5), is forbidden or nearly so: its Kane energy 2|p|²/m is under 0.01 eV. No transition at that point up to 3.0 eV higher has a mean Kane energy of 1 eV.", "The polarisations' onsets lie close together: their spread, from where one reaches 1 per μm to where all do, is 0.04 eV.", "Up to 9 eV, the mean ε₂, smoothed, has peaks of 3.6 at 2.8 eV and 2.8 at 7.4 eV.", "The mean index rises by 0.4491 from 656 to 486 nm, for an Abbe number of 2.1, which doesn't count, since the crystal absorbs at or near those wavelengths.", "Sunlight (AM1.5G) offers 9.0 mA/cm² above the band gap of 2.30 eV, of which a film 500 nm thick on a mirror, with no reflection at its front, absorbs 8.1. With only the radiative loss of a perfect absorber with that gap, a film's efficiency would be 14.9%. That is as uncertain as the absorption near the edge.", "The shift exceeds the gap that it corrects, so the strength of the absorption near the edge is uncertain. Where that absorption is strong, the index is uncertain too, even at long wavelengths. In a magnet one shift for all transitions is crude, and those within an ion's own shell, which colour many such crystals, are missing. Local fields, which are strong in a molecule or a molecular ion, would lower the index most along its bonds, and can halve the birefringence.", "The remaining notes are on the crystal's structure and ground state.", "Started from a learned potential's guess instead, DFT relaxes the crystal into another form, with space group P2_1/c and 16.13 Å³ per atom, which is 14 meV per atom lower, and which the energy above the hull doesn't count."]}, "run_times": {"this_property": ["HSE06 single point with band energies (20 atoms, 20 k-points, bands at 9 k-points, spin-polarised): 55 s on 16 vCPUs (AMD EPYC).", "r²SCAN single point with independent-particle optics, 2 runs (20 atoms, 120 k-points, spin-polarised): 41 s (1 k-point for the optics, 47 empty bands) and 17 min (89 empty bands) on 16 vCPUs (AMD EPYC).", "Together these used 4.9 vCPU-hours."]}}